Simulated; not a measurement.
{"material": "amorphous Ga₇₃Si₂₇ oxide", "family": "amorphous oxide semiconductors", "design": {"base": "Ga", "second": "Si", "second_percent": 27, "third": null, "third_percent": 0, "fourth": null, "fourth_percent": 0}, "nominal_atomic_percent": {"Ga": 27.7, "O": 62.05, "Si": 10.25}, "method": "One cell of this glass, which learned potentials quenched from the melt and DFT then relaxed. One cell's values scatter about the glass's. Springs kept the hot anions from pairing. So fast a quench leaves more disorder than a real glass has, and the composition may really crystallise or unmix. VASP then calculated the cells in r²SCAN+rVV10 at one k-point, without spin. A cell counts as relaxed if no force is over 0.15 eV/Å. A learned potential proposes how the ions follow a strain or a field, and directions in which it slides are pinned. That can leave one cell's modulus a fifth too high. The moduli are Voigt's averages, an upper bound. Neighbours are counted within 1.32 times the cation's usual distance to its three nearest anions, and their means are over the cations. The mean bond length averages each kind of bond's median. The formation energy is from the elements' crystals and molecules, whose runs had their own cutoff and k-meshes, with no correction. The electrons' responses are plain r²SCAN's. The spectrum is of independent electrons on a finer mesh, with the empty bands raised by HSE06's shift. Tauc's line is fitted where α is 30,000 to 200,000 per cm, and no gap is given where it ends well below the cells' lowest transitions. The index is at 633 nm, from ε∞ in a finite field, with that spectrum's dispersion.", "check_against_measurements": {"summary": "Against measurements on dense films and bulk glasses of oxides and oxynitrides, this method's mean error, and its root-mean-square error in a change, were: density 1% low and 5% (45 cases); Young's modulus 18% low and 21% (29 cases); index 1% high and 3% (34 cases); dielectric constant κ 3% low and 37% (76 cases); Tauc gap 13% low and 23% (31 cases, and 1 with no value). Over amorphous materials of all sorts, they were 1% high and 2% for 50 bond lengths, and 1% high and 13% for 53 coordination numbers. No formation energy or thermal conductivity was compared.", "properties": {"density": {"bar": "met", "least_change_taken_as_resolved": "12%"}, "Young's modulus": {"bar": "missed, with an error in a change of 21% (23% among films), against a bar of 11% and 64% for predicting no change", "least_change_taken_as_resolved": "26%"}, "refractive index": {"bar": "missed, with an error in a change of 4.1% among films, against a bar of 3.5% and 19% for predicting no change", "least_change_taken_as_resolved": "7%"}, "dielectric constant κ": {"bar": "missed, with an error in a change of 37% (45% among films), against a bar of 15% and 90% for predicting no change", "least_change_taken_as_resolved": "57%"}, "mean bond length": {"bar": "missed, with an error in a change of 2.7% among films, against a bar of 2% and 22% for predicting no change", "least_change_taken_as_resolved": "4%"}, "mean coordination number": {"bar": "missed, with an error in a change of 13% (15% among films), against a bar of 10% and 69% for predicting no change", "least_change_taken_as_resolved": "17%"}}}, "atoms_in_the_cell": {"Ga": 28, "O": 62, "Si": 10}, "density_g_per_cm3": 4.419, "youngs_modulus_gpa": 89.243, "mean_coordination": 4.605, "mean_bond_length_angstrom": 1.847, "formation_energy_ev_per_atom": -2.25, "bulk_modulus_gpa": 66.673, "shear_modulus_gpa": 34.945, "failures": [], "structure_from_the_learned_potential": {"cubic_cell_side_angstrom": 10.778, "positions_angstrom": {"Ga": [[7.591, 4.501, 0.078], [9.255, 1.405, 8.112], [4.87, 9.183, 2.726], [6.251, 7.322, 0.526], [8.445, 2.563, 2.407], [10.043, 6.802, 10.305], [4.605, 6.548, 7.546], [10.136, 0.075, 3.324], [1.11, 9.143, 1.043], [2.787, 0.926, 10.674], [8.98, 1.71, 5.368], [4.689, 0.299, 8.361], [10.538, 4.267, 6.629], [7.556, 6.566, 8.634], [7.498, 5.495, 5.901], [5.283, 3.856, 4.902], [5.723, 10.663, 0.649], [0.148, 2.128, 0.695], [1.843, 4.411, 0.666], [6.595, 3.199, 8.105], [10.696, 9.912, 9.344], [3.736, 3.07, 7.96], [2.103, 2.682, 4.904], [3.284, 8.087, 4.933], [8.255, 1.186, 10.444], [1.998, 5.771, 8.719], [2.393, 5.422, 5.657], [10.416, 7.237, 7.04]], "O": [[7.576, 7.514, 10.157], [6.929, 6.971, 2.153], [0.719, 3.566, 8.087], [5.859, 5.237, 0.55], [7.938, 7.14, 4.47], [5.271, 7.876, 3.942], [10.531, 1.248, 4.641], [3.317, 4.853, 7.608], [0.956, 10.151, 2.684], [8.901, 4.234, 3.03], [2.626, 9.093, 6.255], [1.041, 6.017, 7.041], [7.662, 8.98, 6.039], [0.969, 4.138, 5.178], [10.764, 6.275, 2.584], [2.998, 7.423, 8.352], [3.214, 4.98, 10.297], [9.428, 6.946, 8.561], [3.487, 4.016, 4.969], [0.777, 8.746, 8.153], [3.197, 10.772, 1.531], [0.843, 5.748, 10.174], [6.015, 10.013, 7.748], [5.051, 1.904, 7.47], [0.102, 3.918, 1.389], [9.043, 5.596, 0.702], [7.768, 1.591, 3.859], [9.289, 2.856, 6.744], [6.275, 5.375, 4.336], [4.649, 0.731, 10.229], [1.957, 2.454, 0.706], [5.184, 6.423, 9.302], [7.464, 0.032, 0.735], [6.53, 6.586, 7.098], [5.704, 0.077, 2.678], [9.825, 2.141, 10.061], [1.171, 10.618, 10.626], [10.156, 8.23, 5.582], [9.05, 10.586, 9.16], [10.494, 8.513, 0.023], [9.788, 1.327, 1.947], [7.591, 2.844, 0.831], [2.056, 7.788, 1.753], [3.34, 9.556, 3.707], [8.173, 0.614, 6.601], [9.266, 5.584, 6.315], [5.36, 2.404, 3.848], [3.932, 6.606, 5.857], [5.195, 8.828, 0.95], [5.129, 3.69, 9.239], [0.308, 0.859, 7.924], [7.606, 4.694, 9.026], [3.129, 10.101, 8.598], [2.395, 5.199, 2.205], [2.042, 6.822, 4.238], [6.033, 0.126, 5.232], [7.54, 1.874, 8.85], [6.529, 3.884, 6.346], [8.904, 9.575, 3.693], [2.368, 2.104, 6.64], [2.564, 2.01, 9.043], [2.426, 1.383, 3.73]], "Si": [[4.811, 5.046, 10.082], [2.4, 8.882, 7.822], [6.535, 6.849, 3.659], [6.166, 1.044, 3.918], [6.936, 10.333, 6.485], [9.891, 5.03, 2.034], [8.741, 8.534, 4.913], [2.476, 0.007, 2.977], [1.344, 2.076, 7.923], [1.631, 6.523, 2.672]]}}, "structure_relaxed_by_dft": {"cubic_cell_side_angstrom": 10.662, "positions_angstrom": {"Ga": [[7.542, 4.4, 0.091], [9.128, 1.399, 8.067], [4.222, 8.928, 2.268], [6.203, 7.377, 0.16], [8.408, 2.543, 2.464], [9.835, 6.763, 10.277], [4.541, 6.464, 7.629], [9.919, 0.062, 3.344], [1.222, 9.146, 1.08], [2.817, 0.922, 10.463], [8.752, 1.77, 5.344], [4.795, 0.339, 8.396], [10.281, 4.394, 6.563], [7.866, 6.316, 8.247], [7.172, 5.498, 5.665], [5.116, 3.728, 4.697], [5.782, 10.582, 0.738], [0.228, 2.003, 0.686], [1.868, 4.335, 0.743], [6.643, 3.186, 7.917], [10.581, 9.82, 9.307], [3.743, 3.038, 7.721], [1.889, 2.76, 4.775], [3.46, 8.089, 4.95], [8.196, 1.188, 10.411], [1.843, 5.537, 8.646], [2.392, 5.461, 5.618], [10.573, 7.526, 6.967]], "O": [[7.752, 7.176, 9.931], [6.686, 6.856, 1.844], [0.698, 3.699, 8.007], [5.772, 4.69, 0.634], [7.597, 7.099, 4.299], [4.934, 7.725, 3.57], [10.322, 1.312, 4.615], [3.241, 4.837, 7.488], [0.856, 9.971, 2.774], [8.878, 4.201, 3.154], [2.991, 9.114, 6.381], [1.026, 6.052, 6.929], [7.728, 8.748, 6.158], [0.804, 4.232, 5.097], [0.121, 6.263, 2.528], [2.964, 7.34, 8.405], [3.173, 4.759, 10.153], [9.614, 6.997, 8.422], [3.339, 4.024, 4.822], [0.891, 8.862, 7.989], [2.998, 10.435, 1.522], [0.807, 5.674, 10.178], [5.993, 9.798, 7.77], [5.03, 1.807, 7.301], [0.192, 3.797, 1.536], [8.982, 5.462, 0.807], [7.571, 1.542, 3.82], [9.079, 2.905, 6.739], [6.043, 5.278, 4.062], [4.716, 0.891, 10.239], [2.036, 2.389, 0.73], [5.128, 6.379, 9.507], [7.535, 10.553, 0.771], [6.379, 6.44, 7.113], [5.515, 10.567, 2.612], [9.752, 2.161, 9.944], [1.068, 0.02, 10.564], [10.064, 7.996, 5.314], [8.938, 10.432, 9.064], [10.531, 8.431, 0.062], [9.695, 1.274, 1.936], [7.584, 2.731, 0.871], [2.326, 7.819, 1.808], [3.257, 9.606, 3.815], [8.056, 0.583, 6.556], [8.841, 5.598, 6.425], [5.098, 2.137, 3.876], [3.993, 6.573, 5.864], [5.082, 8.799, 0.616], [5.125, 3.779, 8.884], [0.287, 0.953, 7.791], [7.708, 4.541, 8.906], [3.185, 10.052, 8.806], [2.53, 5.204, 2.215], [2.084, 6.881, 4.255], [6.009, 10.523, 5.165], [7.379, 1.79, 8.808], [6.396, 3.802, 6.12], [8.644, 9.48, 3.675], [2.283, 2.191, 6.497], [2.55, 2.068, 8.891], [2.217, 1.519, 3.527]], "Si": [[4.781, 4.857, 10.059], [2.561, 8.853, 7.891], [6.255, 6.758, 3.345], [6.004, 0.827, 3.867], [6.898, 10.097, 6.48], [9.878, 4.96, 2.113], [8.577, 8.361, 4.825], [2.336, 0.04, 3.043], [1.302, 2.179, 7.815], [1.763, 6.518, 2.694]]}}, "run_times": ["melt and quench on the learned potential PET-MAD-S 1.6 (with VASP's single points, to correct its pressure), 6 runs (100 to 103 atoms): 1,513 to 4,784 s each on 16 vCPUs (AMD EPYC, Intel Xeon).", "r²SCAN+rVV10 relaxation in VASP, 6 runs (100 to 103 atoms): 600 to 2,031 s each on 16 vCPUs (AMD EPYC, Intel Xeon).", "r²SCAN response to a field in VASP, 4 runs (100 to 103 atoms): 1,131 to 2,425 s each on 16 vCPUs (AMD EPYC, Intel Xeon).", "r²SCAN+rVV10 force constants in VASP, 4 runs (100 to 103 atoms): 1,559 to 1,926 s each on 16 vCPUs (AMD EPYC).", "r²SCAN+rVV10 elastic constants in VASP, 6 runs (100 to 103 atoms): 1,923 to 2,695 s each on 16 vCPUs (AMD EPYC, Intel Xeon).", "HSE06 levels in VASP, 4 runs (100 to 103 atoms): 156 to 285 s each on 16 vCPUs (AMD EPYC, Intel Xeon).", "r²SCAN optical spectrum in VASP, 4 runs (100 to 103 atoms): 1,506 to 1,807 s each on 16 vCPUs (AMD EPYC).", "r²SCAN response to a field in VASP (again, by damped steps, as the Born charges had missed their sum rule) (100 atoms): 1,907 s on 16 vCPUs (Intel Xeon)."]}